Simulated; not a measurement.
{"formula": "Fe5Pt", "space_group": "P4/mmm", "property": "magnetic moments under pressure", "method": {"name": "r²SCAN, from cells of slightly less and more volume with the shape and atoms relaxed, at 0 K", "program": "dft", "known_error": "In our tests of r²SCAN on three strongly magnetic metals, the net moment's fall with pressure was within 12% of the measured one in two of them, but three times too small in YFe₂, and in 29 crystals whose d ln m/d ln V was 1 or more, another meta-GGA found no magnetic order in half, and typically differed by a factor of two in the rest."}, "notes": ["The values leave out spin–orbit coupling.", "The remaining notes are on the crystal's structure and ground state.", "r²SCAN puts the magnetic metals Cr, Fe and Co too low in energy beside many of their compounds, so one that has been made can seem unstable, most of all where that element is among its competing phases.", "r²SCAN can give a metal moments that are too large, or that the real one lacks, and can choose the wrong order."], "caution": "Some of these results are doubtful; see the notes after them.", "values": {"log_moment_slope_with_log_volume": 0.48, "hydrostatic_bulk_modulus_GPa": 188}, "structure": {"cell": {"a": 2.889, "c": 8.983}, "sites": [["Fe", "1a", 0, 0, 0], ["Fe", "2g", 0, 0, 0.3143], ["Fe", "2h", 0.5, 0.5, 0.1589], ["Pt", "1d", 0.5, 0.5, 0.5]], "relaxed_in": "r²SCAN", "starting_structure": "a calculated one from the Alexandria database"}, "ground_state": {"method": "r²SCAN", "program": "dft", "energy_above_hull_meV_per_atom": 33, "magnetic_order": "ferromagnetic"}, "notes_on_the_results": {"notes": ["With 2% less and more volume (steps of 0.02 in ln V), and the shape and atoms relaxed, in the same magnetic order, the pressure changes by +3.95 and −3.57 GPa, which is a bulk modulus of 188 GPa. Each 1% of volume changes a by 0.33% and c by 0.34%.", "The integral of the spin density's size, which is 2.67 μB per atom, changes by −0.96% when squeezed and by +0.96% when stretched, so d ln m/d ln V is 0.48. The net moment changes by −0.114 and +0.115 μB per formula unit.", "Its elastic constants didn't settle whether the structure is mechanically stable, and these results are for it with its symmetry kept.", "The remaining notes are on the crystal's structure and ground state.", "The crystal lies 33 meV per atom above another structure of this formula, one from Alexandria in space group Cmmm."]}, "run_times": {"this_property": ["r²SCAN relaxation in a fixed cell, 7 runs (6 atoms, 1,152 k-points, spin-polarised): from 11 s (3 steps) to 16 s (4 steps) on 16 vCPUs (AMD EPYC), summing to 92 s."]}}